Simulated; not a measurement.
{"material": "amorphous Al₆₄B₂₃Si₁₃ oxide", "family": "silicate glasses and oxynitrides", "design": {"base": "Al", "second": "B", "second_percent": 23, "third": "Si", "third_percent": 13, "fourth": null, "fourth_percent": 0, "nitrogen": 0}, "nominal_atomic_percent": {"Al": 24.95, "B": 8.97, "O": 61.01, "Si": 5.07}, "method": "One cell of this glass, which learned potentials quenched from the melt and DFT then relaxed. One cell's values scatter about the glass's. Springs kept the hot anions from pairing. So fast a quench leaves more disorder than a real glass has, and the composition may really crystallise or unmix. VASP then calculated the cells in r²SCAN+rVV10 at one k-point, without spin. A cell counts as relaxed if no force is over 0.15 eV/Å. A learned potential proposes how the ions follow a strain or a field, and directions in which it slides are pinned. That can leave one cell's modulus a fifth too high. The moduli are Voigt's averages, an upper bound. Neighbours are counted within 1.32 times the cation's usual distance to its three nearest anions, and their means are over the cations. The mean bond length averages each kind of bond's median. The formation energy is from the elements' crystals and molecules, whose runs had their own cutoff and k-meshes, with no correction. The electrons' responses are plain r²SCAN's. The spectrum is of independent electrons on a finer mesh, with the empty bands raised by HSE06's shift. Tauc's line is fitted where α is 30,000 to 200,000 per cm, and no gap is given where it ends well below the cells' lowest transitions. The index is at 633 nm, from ε∞ in a finite field, with that spectrum's dispersion.", "check_against_measurements": {"summary": "Against measurements on dense films and bulk glasses of oxides and oxynitrides, this method's mean error, and its root-mean-square error in a change, were: density 1% low and 5% (45 cases); Young's modulus 18% low and 21% (29 cases); index 1% high and 3% (34 cases); dielectric constant κ 3% low and 37% (76 cases); Tauc gap 13% low and 23% (31 cases, and 1 with no value). Over amorphous materials of all sorts, they were 1% high and 2% for 50 bond lengths, and 1% high and 13% for 53 coordination numbers. No formation energy or thermal conductivity was compared.", "properties": {"density": {"bar": "met", "least_change_taken_as_resolved": "12%"}, "Young's modulus": {"bar": "missed, with an error in a change of 21% (23% among films), against a bar of 11% and 64% for predicting no change", "least_change_taken_as_resolved": "26%"}, "refractive index": {"bar": "missed, with an error in a change of 4.1% among films, against a bar of 3.5% and 19% for predicting no change", "least_change_taken_as_resolved": "7%"}, "dielectric constant κ": {"bar": "missed, with an error in a change of 37% (45% among films), against a bar of 15% and 90% for predicting no change", "least_change_taken_as_resolved": "57%"}, "Tauc gap": {"bar": "missed, with an error in a change of 23%, against a bar of 9% and 39% for predicting no change", "least_change_taken_as_resolved": "26%"}, "mean bond length": {"bar": "missed, with an error in a change of 2.7% among films, against a bar of 2% and 22% for predicting no change", "least_change_taken_as_resolved": "4%"}, "mean coordination number": {"bar": "missed, with an error in a change of 13% (15% among films), against a bar of 10% and 69% for predicting no change", "least_change_taken_as_resolved": "17%"}}}, "atoms_in_the_cell": {"Al": 25, "B": 9, "O": 61, "Si": 5}, "density_g_per_cm3": 2.732, "youngs_modulus_gpa": 116.138, "mean_coordination": 4.128, "mean_bond_length_angstrom": 1.7, "formation_energy_ev_per_atom": -3.019, "static_dielectric_constant": 6.01, "refractive_index": 1.597, "tauc_gap_ev": 6.115, "bulk_modulus_gpa": 83.72, "shear_modulus_gpa": 45.767, "electronic_dielectric_constant": 2.517, "hse06_gap_between_levels_at_gamma_ev": 5.23, "failures": [], "structure_from_the_learned_potential": {"cubic_cell_side_angstrom": 10.466, "positions_angstrom": {"Al": [[0.111, 6.744, 1.708], [5.027, 5.766, 8.596], [7.807, 9.358, 3.544], [4.606, 0.913, 5.726], [7.656, 4.463, 7.866], [1.895, 4.412, 2.108], [10.38, 8.24, 9.331], [6.315, 3.294, 5.645], [2.187, 5.876, 9.893], [8.3, 1.894, 3.293], [5.198, 10.322, 10.21], [5.179, 2.898, 9.369], [6.726, 6.516, 5.624], [4.683, 5.139, 1.1], [3.516, 4.619, 5.931], [8.911, 2.182, 6.125], [1.522, 1.876, 6.05], [0.962, 5.86, 4.606], [3.411, 7.227, 6.152], [2.453, 9.782, 5.872], [0.936, 1.078, 9.536], [7.177, 1.025, 7.895], [8.027, 9.347, 6.174], [8.184, 8.741, 0.611], [0.431, 2.729, 3.645]], "B": [[5.309, 8.655, 4.787], [3.226, 1.687, 3.56], [6.722, 3.362, 1.228], [8.894, 0.7, 10.4], [10.416, 10.326, 4.336], [1.302, 8.41, 3.816], [6.352, 0.932, 2.133], [2.184, 1.809, 1.369], [8.819, 4.402, 2.02]], "O": [[1.484, 4.671, 8.893], [3.758, 9.532, 9.58], [2.596, 5.939, 5.221], [2.776, 8.58, 7.27], [7.744, 2.635, 4.808], [5.512, 3.546, 0.598], [2.341, 3.516, 6.587], [6.736, 9.071, 4.934], [7.7, 4.268, 1.174], [6.814, 9.523, 7.609], [6.946, 6.326, 3.922], [10.456, 2.716, 5.54], [3.889, 5.826, 7.275], [8.454, 0.547, 6.582], [4.397, 9.643, 5.332], [10.032, 1.42, 0.011], [3.596, 3.167, 8.842], [0.815, 0.124, 5.539], [9.901, 1.099, 3.674], [4.834, 3.964, 5.146], [3.561, 4.576, 2.207], [2.206, 8.357, 4.848], [8.543, 10.379, 1.033], [0.735, 9.544, 3.379], [0.881, 7.174, 3.298], [9.182, 9.466, 4.64], [1.276, 2.774, 1.825], [7.148, 0.455, 3.173], [1.397, 5.734, 1.003], [2.281, 1.425, 0.093], [8.06, 2.8, 7.57], [5.176, 8.25, 3.392], [10.411, 7.736, 7.663], [1.816, 7.555, 9.521], [8.94, 5.568, 8.095], [6.386, 8.981, 10.206], [5.465, 0.373, 1.38], [8.478, 8.244, 9.328], [5.704, 1.254, 9.189], [3.095, 1.334, 2.249], [4.432, 1.541, 4.121], [8.175, 0.622, 9.281], [6.91, 2.251, 2.008], [6.074, 4.312, 8.709], [7.562, 8.191, 2.229], [9.365, 5.605, 2.067], [1.171, 2.059, 8.083], [6.181, 7.032, 8.413], [10.158, 5.973, 5.716], [10.011, 7.999, 0.639], [6.955, 4.902, 6.3], [5.135, 7.432, 5.662], [0.996, 4.47, 3.605], [5.778, 6.381, 1.504], [3.007, 0.879, 6.502], [2.085, 2.093, 4.259], [8.118, 7.473, 6.409], [5.908, 1.731, 6.57], [3.966, 5.735, 10.034], [9.257, 3.297, 2.719], [1.057, 9.785, 9.065]], "Si": [[6.261, 7.196, 2.768], [6.927, 8.399, 8.772], [2.488, 8.913, 8.875], [2.146, 3.389, 8.216], [9.472, 6.625, 6.997]]}}, "structure_relaxed_by_dft": {"cubic_cell_side_angstrom": 10.47, "positions_angstrom": {"Al": [[0.11, 6.748, 1.711], [5.025, 5.775, 8.599], [7.817, 9.367, 3.546], [4.617, 0.903, 5.732], [7.66, 4.466, 7.877], [1.892, 4.407, 2.102], [10.384, 8.243, 9.331], [6.33, 3.291, 5.662], [2.18, 5.873, 9.896], [8.304, 1.901, 3.297], [5.192, 10.332, 10.215], [5.169, 2.9, 9.368], [6.733, 6.514, 5.622], [4.676, 5.143, 1.091], [3.521, 4.625, 5.937], [8.924, 2.175, 6.133], [1.533, 1.878, 6.052], [0.964, 5.854, 4.604], [3.411, 7.233, 6.146], [2.46, 9.786, 5.881], [0.94, 1.074, 9.534], [7.169, 1.025, 7.895], [8.031, 9.348, 6.178], [8.198, 8.746, 0.612], [0.437, 2.725, 3.645]], "B": [[5.315, 8.658, 4.791], [3.234, 1.674, 3.566], [6.727, 3.378, 1.228], [8.896, 0.719, 10.402], [10.426, 10.331, 4.339], [1.306, 8.41, 3.82], [6.346, 0.943, 2.137], [2.19, 1.789, 1.371], [8.83, 4.414, 2.033]], "O": [[1.467, 4.675, 8.892], [3.764, 9.524, 9.579], [2.596, 5.936, 5.221], [2.776, 8.582, 7.273], [7.752, 2.629, 4.818], [5.52, 3.559, 0.587], [2.346, 3.519, 6.589], [6.744, 9.083, 4.934], [7.709, 4.285, 1.178], [6.81, 9.533, 7.611], [6.947, 6.326, 3.919], [10.468, 2.712, 5.544], [3.891, 5.832, 7.276], [8.466, 0.541, 6.596], [4.397, 9.644, 5.336], [10.035, 1.449, 10.456], [3.581, 3.173, 8.861], [0.826, 0.124, 5.544], [9.907, 1.101, 3.676], [4.845, 3.958, 5.168], [3.561, 4.543, 2.188], [2.211, 8.36, 4.855], [8.572, 10.384, 1.029], [0.741, 9.547, 3.377], [0.877, 7.174, 3.304], [9.191, 9.468, 4.644], [1.284, 2.762, 1.83], [7.153, 0.457, 3.167], [1.387, 5.727, 1.002], [2.283, 1.411, 0.09], [8.052, 2.802, 7.561], [5.174, 8.25, 3.391], [10.41, 7.749, 7.661], [1.812, 7.549, 9.517], [8.939, 5.58, 8.105], [6.396, 8.998, 10.222], [5.458, 0.395, 1.375], [8.487, 8.273, 9.323], [5.687, 1.255, 9.181], [3.086, 1.292, 2.26], [4.446, 1.537, 4.127], [8.145, 0.658, 9.301], [6.912, 2.266, 2.014], [6.064, 4.311, 8.695], [7.562, 8.203, 2.23], [9.368, 5.62, 2.104], [1.173, 2.05, 8.077], [6.184, 7.038, 8.438], [10.165, 5.976, 5.716], [10.011, 7.994, 0.633], [6.972, 4.905, 6.302], [5.144, 7.429, 5.668], [0.998, 4.466, 3.602], [5.773, 6.382, 1.5], [3.016, 0.879, 6.504], [2.094, 2.095, 4.265], [8.117, 7.478, 6.409], [5.917, 1.722, 6.571], [3.958, 5.737, 10.034], [9.266, 3.298, 2.725], [1.056, 9.786, 9.072]], "Si": [[6.263, 7.199, 2.762], [6.927, 8.411, 8.781], [2.487, 8.911, 8.88], [2.137, 3.392, 8.217], [9.473, 6.632, 6.997]]}}, "run_times": ["melt and quench on the learned potential PET-MAD-S 1.6 (with VASP's single points, to correct its pressure), 6 runs (100 atoms): 5,108 to 8,740 s each on 4 vCPUs (AMD EPYC).", "r²SCAN+rVV10 relaxation in VASP, 6 runs (100 atoms): 196 to 379 s each on 16 vCPUs (AMD EPYC, Intel Xeon).", "r²SCAN response to a field in VASP, 4 runs (100 atoms): 389 to 1,151 s each on 16 vCPUs (AMD EPYC, Intel Xeon).", "r²SCAN response to a field in VASP (again, by damped steps, as the Born charges had missed their sum rule) (100 atoms): 684 s on 16 vCPUs (Intel Xeon).", "r²SCAN+rVV10 force constants in VASP, 4 runs (100 atoms): 245 to 569 s each on 16 vCPUs (AMD EPYC, Intel Xeon).", "r²SCAN+rVV10 elastic constants in VASP, 6 runs (100 atoms): 462 to 749 s each on 16 vCPUs (AMD EPYC, Intel Xeon).", "HSE06 levels in VASP, 4 runs (100 atoms): 75 to 111 s each on 16 vCPUs (Intel Xeon).", "r²SCAN optical spectrum in VASP, 4 runs (100 atoms): 291 to 443 s each on 16 vCPUs (Intel Xeon)."]}